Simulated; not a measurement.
{"formula": "SrAlAmO4", "space_group": "I4mm", "property": "electric field gradients and quadrupole couplings", "method": {"name": "r²SCAN", "program": "dft", "known_error": "In our tests on 74 crystals, none a known magnet or with a U, 83 quadrupole couplings lay typically 10% from the measured ones, but small ones can be far off, and in four salts with nearly degenerate d orbitals Fe's Mössbauer splittings were mostly 1.6 to 3 times too large."}, "notes": ["The gradients are for atoms at rest. Vzz is the tensor's principal value of largest size. A coupling is the size of eQVzz/h, for the isotope's tabulated quadrupole moment Q (Stone, IAEA, INDC(NDS)-0833, 2021). A site's number counts its element's sites in the structure's order.", "Spin–orbit coupling is left out, which can move the gradients at and beside Am. In our tests it moved some heavy elements' by next to nothing, and Bi's in Bi₂Se₃ by over half.", "The gradients are those of the magnetic state, whose order, uneven filling of the orbitals or slight distortion can give a site a gradient or an asymmetry that the structure's symmetry forbids. Where it makes a site's atoms differ, the largest is given. An NQR line leaves out the hyperfine field of that order, which would split it.", "The remaining notes are on the crystal's structure and ground state.", "Nearly all the compounds of Am from which the hull is built are copies of like elements' compounds, so a missing competing phase is likelier than usual.", "A partly filled 5f shell has several states in r²SCAN, and a calculation can end in one that is up to 0.1 eV per atom above the lowest, with another gap and another ranking of the magnetic orders. In our tests against measurement, r²SCAN bound trivalent americium too weakly, by about 0.8 eV for each Am atom, and tetravalent by 0.4. So it can make americium divalent where it really isn't.", "The ground state's moments on americium are the spins alone, without the orbital moments that spin–orbit coupling brings. In trivalent americium, the usual kind, the orbital moment cancels the spin, so americium may really have no moment.", "r²SCAN puts the filled 5f levels of americium too high and the empty ones too low, so the real gap may be much wider than r²SCAN's, as it was by 1.5 to 2 eV in our tests of three dioxides.", "r²SCAN can choose the wrong magnetic order, or give one to a crystal that really has none."], "caution": "The crystal's structure or ground state is in some doubt; see the notes after the results.", "values": {"sites": {"Sr": {"Vzz_1e21_V_per_m2": -3.61, "asymmetry": 0.4, "isotope": "87Sr", "quadrupole_coupling_size_MHz": 26.6, "highest_NQR_line_MHz": 4.38}, "Al": {"Vzz_1e21_V_per_m2": 1.59, "asymmetry": 0.11, "Vzz_axis": "along c (towards a neighbouring O)", "isotope": "27Al", "quadrupole_coupling_size_MHz": 5.63, "highest_NQR_line_MHz": 1.68}, "Am": {"Vzz_1e21_V_per_m2": null}, "O1": {"Vzz_1e21_V_per_m2": -2.1, "asymmetry": 0.03, "isotope": "17O", "quadrupole_coupling_size_MHz": 1.3, "highest_NQR_line_MHz": 0.39}, "O2": {"Vzz_1e21_V_per_m2": 1.64, "asymmetry": 0.1, "isotope": "17O", "quadrupole_coupling_size_MHz": 1.02, "highest_NQR_line_MHz": 0.305}, "O3": {"Vzz_1e21_V_per_m2": 2.47, "asymmetry": 0.3, "isotope": "17O", "quadrupole_coupling_size_MHz": 1.53, "highest_NQR_line_MHz": 0.451}}}, "structure": {"cell": {"a": 3.73, "c": 12.337}, "sites": [["Sr", "2a", 0, 0, 0], ["Al", "2a", 0, 0, 0.3599], ["Am", "2a", 0, 0, 0.7148], ["O", "2a", 0, 0, 0.1969], ["O", "2a", 0, 0, 0.5224], ["O", "4b", 0, 0.5, 0.3511]], "relaxed_in": "r²SCAN", "starting_structure": "a guess, made by putting other elements into another crystal's structure, with its cell estimated from like compounds, by learned potentials and a fit to DFT's volumes"}, "ground_state": {"method": "r²SCAN", "program": "dft", "energy_above_hull_meV_per_atom": 18, "magnetic_order": "antiferromagnetic"}, "notes_on_the_results": {"notes": ["In 10²¹ V/m², Vzz comes out as −25.4 (asymmetry 0.05) at Am. That isn't given as a value, since the f shell may be partly filled, and this calculation can't be relied on for which of its orbitals are filled.", "By Löwdin's projections, Al's p orbital along the axis of Vzz holds 0.44 electrons, and the two across it 0.45 each on average. These counts move charge from anions to cations, so they compare only between sites with like neighbours, and to about 0.03 electron. In our tests an imbalance of under 0.2 electron followed the gradient poorly.", "The remaining notes are on the crystal's structure and ground state.", "In its magnetic order, a distortion strains the crystal by up to 0.7%, which is averaged out in the structure that is given."]}, "run_times": {"this_property": ["r²SCAN single point with electric field gradients (14 atoms, 512 k-points, spin-polarised): 7.2 min on 16 vCPUs (Intel Xeon).", "r²SCAN single point (14 atoms, 512 k-points, spin-polarised): 8.6 min on 16 vCPUs (Intel Xeon).", "Together these used 4.2 vCPU-hours."]}}